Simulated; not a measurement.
{"formula": "ZrCu12", "space_group": "I4/mmm", "property": "relaxed structure and formation energy", "method": {"name": "r²SCAN", "program": "dft", "known_error": "On alloys and other crystals with few anions or none in our tests, it missed measured formation enthalpies by 0.05 eV per atom and volumes by 1.5% on average. Its competing phases and elements may have used any of our builds. Put on one zero, their energies agreed within 0.13 meV per atom in nine of ten, but about one magnetic run in fifty ended in another state."}, "notes": ["A learned potential took the relaxation's first steps, and DFT finished it. No distortion of lower symmetry was looked for, except any that an order of spins or orbitals brings, so the crystal may be unstable against one.", "The hull is built from a list of measured and predicted phases of these elements, in the same method. Most of those were relaxed by a learned potential and then loosely by DFT, which in a few left the potential's cell as it was.", "In our tests the cohesive energies of 22 transition metals missed by 0.4 eV per atom on average, and a compound carries its elements' errors in proportion.", "The states at the Fermi level are averaged over about 0.1 eV.", "A label such as Cu1 counts that element's sites, in the structure's order.", "The formation energy is relative to ω-Zr (lower in r²SCAN than its usual form) and fcc Cu.", "Our list of phases has no other structure of this formula, so none was compared."], "values": {"formation_energy_eV_per_atom": -0.01, "energy_above_hull_meV_per_atom": 53, "cohesive_energy_eV_per_atom": 4.04, "band_gap_eV": 0.0, "states_at_fermi_level_per_eV_per_atom": 0.4, "unenhanced_sommerfeld_coefficient_mJ_per_K2_per_mol_of_atoms": 0.95, "density_g_per_cm3": 8.72, "volume_Å3_per_atom": 12.5, "magnetic_order": "none", "dimensions_of_bonding": 3, "is_polar": false, "nearest_neighbours_Å": {"Cu–Cu": 2.35, "Zr–Cu": 2.94}, "neighbours": {"Zr": "20 Cu (4 at 2.94, 8 at 2.96 and 8 at 3.16 Å)", "Cu1": "10 Cu (2 at 2.35, 4 at 2.40 and 4 at 2.54 Å) and 2 Zr at 3.16 Å [icosahedron]", "Cu2": "13 Cu at 2.44 to 2.92 Å and 1 Zr at 2.94 Å", "Cu3": "10 Cu at 2.40 to 2.66 Å and 2 Zr at 2.96 Å [distorted icosahedron]"}, "lowest_mixture_of_other_formulas": [{"formula": "Cu", "share_of_atoms": 0.643}, {"formula": "Zr14Cu51", "space_group": "P-6", "share_of_atoms": 0.357, "formation_energy_eV_per_atom": -0.176, "structure_is_from": "the Materials Project"}], "energy_above_that_mixture_meV_per_atom": 53}, "structure": {"cell": {"a": 8.308, "c": 4.71}, "sites": [["Zr", "2a", 0, 0, 0], ["Cu", "8f", 0.25, 0.25, 0.25], ["Cu", "8i", 0.3534, 0, 0], ["Cu", "8j", 0.2846, 0.5, 0]], "relaxed_in": "r²SCAN", "before_relaxation": {"source": "a calculated one from the Alexandria database", "space_group": "I4/mmm", "cell": {"a": 8.41, "c": 4.769}, "sites": [["Zr", "2a", 0, 0, 0], ["Cu", "8f", 0.25, 0.25, 0.25], ["Cu", "8i", 0.3523, 0, 0], ["Cu", "8j", 0.2853, 0.5, 0]]}}, "notes_on_the_results": {"notes": ["The relaxed crystal is itself among the listed phases, one from Alexandria.", "No lower state came from starting with parallel or opposed spins."]}, "run_times": {"relaxation_and_ground_state": ["The learned potential PET-MAD, first guess at the structure, which DFT may not use (13 atoms): 14 s on 4 vCPUs (AMD EPYC).", "r²SCAN single point, 7 runs (13 atoms): from 9 s (180 k-points, light settings) to 27 s (648 k-points) on 4 vCPUs (Intel Xeon), summing to 1.8 min.", "r²SCAN single point, 3 runs (26 atoms, spin-polarised, light settings): from 16 s (90 k-points) to 31 s (128 k-points) on 16 vCPUs, summing to 69 s.", "r²SCAN relaxation (13 atoms, 256 k-points, 7 steps): 10 s on 16 vCPUs (AMD EPYC).", "r²SCAN single point with band energies (13 atoms, 320 k-points, bands at 145 k-points): 11 s on 16 vCPUs (AMD EPYC).", "Together these used 32 vCPU-minutes."]}}